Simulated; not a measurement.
{"formula": "BaMg2OsH8", "space_group": "P4_2/mmc", "property": "lattice thermal conductivity", "of": {"temperature_K": 300}, "method": {"name": "harmonic phonons by finite displacements in r²SCAN", "program": "Our DFT code for the forces and phonopy 4.13 for the interpolation, with our own scripts for the force constants and sums", "known_error": "In our tests of r²SCAN, 11 of 136 crystals with a measured structure had an imaginary mode, and in 7 crystals whose lowest mode was at 20i to 73i cm⁻¹, VASP's lay within 9 cm⁻¹ of it."}, "notes": ["The values leave out spin–orbit coupling.", "The remaining notes are on the crystal's structure and ground state.", "The gap in r²SCAN is typically 20 to 30% too narrow, by our tests."], "caution": "Some of these results are doubtful; see the notes after them.", "values": {"conductivity_W_per_m_K": null}, "structure": {"cell": {"a": 4.964, "c": 10.809}, "sites": [["Ba", "2c", 0, 0.5, 0], ["Mg", "4i", 0, 0.5, 0.3604], ["Os", "2e", 0, 0, 0.25], ["H", "4g", 0, 0, 0.0936], ["H", "4k", 0.2498, 0.5, 0.5], ["H", "8n", 0.2436, 0.2436, 0.25]], "relaxed_in": "r²SCAN", "starting_structure": "a measured one from the Crystallography Open Database"}, "ground_state": {"method": "r²SCAN", "program": "our DFT code", "energy_above_hull_meV_per_atom": 0, "magnetic_order": "none"}, "notes_on_the_results": {"notes": ["No conductivity was calculated, since the Boltzmann equation needs every phonon to be real.", "There are imaginary modes at 4 of the 8 wavevectors that were calculated. The lowest calculated mode is 32i cm⁻¹ at X. It has 69% of its kinetic energy on Os, 16% on H and 14% on Ba, and moves the atoms mostly perpendicular to c. H moves furthest. So the crystal would distort at 0 K, unless zero-point motion prevents it. Heat can make such a structure stable, which harmonic phonons can't show."]}, "run_times": {"this_property": ["Our DFT code, r²SCAN single point (24 atoms, 64 k-points): 11 s on 4 vCPUs (AMD EPYC).", "Our DFT code, r²SCAN single point, 76 runs: from 7 s (24 atoms, 64 k-points) to 30 s (96 atoms, 16 k-points) on 16 vCPUs (AMD EPYC), summing to 21 min.", "Our DFT code, r²SCAN DFPT permittivity and Born charges with their ground state (24 atoms, 64 k-points, further k-points of its own for the field's response): 15 s on 16 vCPUs (AMD EPYC).", "phonopy, phonon spectrum and thermal properties from given force constants (24 atoms): 5 s on 4 vCPUs (AMD EPYC).", "phonopy, phonon density of states from given force constants (24 atoms): 3 s on 4 vCPUs (AMD EPYC).", "Together these used 5.7 vCPU-hours."]}}